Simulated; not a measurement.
{"formula": "Sb2Te3", "space_group": "R-3m", "property": "sound speeds, the Debye temperature, and rough estimates of the thermal conductivity", "method": {"name": "Christoffel's equation for sound, starting from the crystal as relaxed in r²SCAN+D3", "program": "dft", "run_in": "r²SCAN+D3", "by_quantity": ["Debye temperature, longitudinal speed of sound, transverse speed of sound: r²SCAN+D3, from the elastic constants"], "in_general": "The elastic constants, from strained cells in the ground state's own method, give the speeds and the Debye temperature. Cahill's model gives the conductivity of a glass, and Slack's formula a rough one for the crystal, with no scattering calculated and the anharmonicity guessed from Poisson's ratio. In our test on 51 measured crystals, with r²SCAN's elastic constants, Slack's was typically off by a factor of 2.6, either way. The ground state's own program gives the stresses. Our own scripts fit the elastic constants to them, and apply the published formulas."}, "structure": {"cell": {"a": 4.28, "c": 30.973}, "sites": [["Sb", "6c", 0, 0, 0.3971], ["Te", "3a", 0, 0, 0], ["Te", "6c", 0, 0, 0.2149]], "relaxed_in": "r²SCAN+D3", "starting_structure": "a measured one from the Crystallography Open Database"}, "values": {"longitudinal_sound_speed_of_a_polycrystal_in_km/s": 3.01, "shear_sound_speed_of_a_polycrystal_in_km/s": 1.78, "Debye_mean_of_the_sound_speeds_in_km/s": 1.9, "highest_sound_speed_in_any_direction_in_km/s": 3.65, "lowest_sound_speed_in_any_direction_in_km/s": 1.43, "acoustic_impedance_of_a_polycrystal_in_MRayl": 19.1, "Debye_temperature_from_the_elastic_constants_in_K": 177, "least_lattice_thermal_conductivity_at_300_K_by_Cahill's_model_in_W/(m_K)": 0.35, "lattice_thermal_conductivity_at_300_K_by_Slack's_formula_in_W/(m_K)": 4.2}, "notes_on_the_results": {"notes": ["Sound, from the elastic constants by the DFT code's r²SCAN+D3: in a polycrystal 3.01 km/s lengthwise and 1.78 in shear, from a bulk modulus of 30.4 GPa, a shear modulus of 20.2 GPa and a density of 6.35 g/cm³. Its acoustic impedance is 19.1 MRayl.", "The three waves' speeds in km/s are 3.48, 2.39 and 1.45 along a; 2.27, 1.80 and 1.80 along c. Over all directions they range from 1.43 to 3.65.", "Debye temperature: 177 K, from a mean speed of 1.90 km/s, which is over the single crystal's directions and weights the slowest waves most.", "Cahill's model gives 0.35 W/(m K) at 300 K for the conductivity that its lattice would have as a glass, which is roughly the least that it could have.", "Slack's formula gives 4.2 W/(m K) at 300 K, for 5 atoms in the primitive cell and a Grüneisen parameter of 1.40, which is only guessed from Poisson's ratio, 0.23. No scattering of phonons was calculated."]}, "run_times": {"this_calculation": ["r²SCAN+D3 relaxation in a fixed cell for the elastic constants, 5 runs (5 atoms, 16×16×16 k-mesh): from 1.8 min (3 steps) to 5.0 min (5 steps) on 16 vCPUs (Intel Xeon), summing to 17 min.", "r²SCAN+D3 single point for the elastic constants (5 atoms, 16×16×16 k-mesh): 32 s on 16 vCPUs (Intel Xeon).", "Together these used 4.8 vCPU-hours."]}}